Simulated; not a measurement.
{"formula": "SrInAs", "space_group": "P3m1", "property": "orbital make-up of the electronic states", "method": {"name": "r²SCAN+rVV10, with Löwdin's projections of the states", "program": "our DFT code", "known_error": "In our tests on 61 crystals, our DFT code and VASP agreed within 0.05 eV on a centre and 1 point on a share nine times in ten, but another choice of orbitals often changes a share by 10 to 60% of itself, and typically moves a centre by 0.1 eV, or by 0.3 for an early metal's d and 0.7 for a metal's p."}, "notes": ["Our DFT code projects the states on free atoms' orbitals, made orthogonal by Löwdin's method, and our own script averages over energy, so counts and shares are approximate.", "A shell's centre is the mean energy of the middle 80% of its filled states, over all its element's atoms, and its marks are the means around their 10% and 90% points. Its count includes its share of the bonds, so a formally empty shell has one too.", "Energies are from the valence-band top, and states are counted down to −17 eV. A shell may have gaps between its marks, so its centre is a mean and needn't be a level. Weight in a distant band can pull a mark far out, and the centre too.", "The shares of the highest filled and the lowest empty state are means over any states that are degenerate with them. Those within 0.3 eV can differ, since a flatter band nearby can outweigh that state.", "The rest of the states lies in shells that aren't named, such as most elements' outer s, or in no orbital, as between the atoms. Most metals' empty p shells aren't projected on, so their neighbours' counts and shares take in part of that weight.", "The empty d shell of Sr is projected on for the shares, and not for the counts.", "The d shell of Sr is wide enough to take in part of the neighbours' states, so its weight in the filled states can be too high.", "These states are calculated without spin–orbit coupling, which would split In 5p."], "caution": "The crystal's structure or ground state is in some doubt; see the notes after the results.", "structure": {"cell": {"a": 4.298, "c": 5.556}, "sites": [["Sr", "1a", 0, 0, 0], ["In", "1b", "1/3", "2/3", 0.4421], ["As", "1c", "2/3", "1/3", 0.6719]], "relaxed_in": "r²SCAN+rVV10", "starting_structure": "a calculated one from the Alexandria database"}, "values": {"filled_shells": {"In 5s": {"electrons_per_atom": 1.5, "centre_eV": -5.16, "lower_mark_eV": -8.4, "upper_mark_eV": -1.4}, "In 5p": {"electrons_per_atom": 2.0, "centre_eV": null, "lower_mark_eV": null, "upper_mark_eV": -1.3}, "As 4s": {"electrons_per_atom": 1.6, "centre_eV": -11.14, "lower_mark_eV": -11.8, "upper_mark_eV": -8.0}, "As 4p": {"electrons_per_atom": 4.1, "centre_eV": -3.02, "lower_mark_eV": -5.9, "upper_mark_eV": -1.4}}, "shares_within_0.3_eV_of_the_valence_band_top_percent": {"As 4p": 41, "Sr 4d": 22, "In 5s": 22, "In 5p": 7, "As 4s": 5, "the rest": 4}, "shares_within_0.3_eV_of_the_conduction_band_bottom_percent": {"In 5p": 34, "Sr 4d": 19, "As 4p": 15, "As 4s": 10, "In 5s": 6, "the rest": 17}, "shares_of_the_highest_filled_state_percent": {"As 4p": 36, "In 5s": 32, "Sr 4d": 20, "As 4s": 8, "In 5p": 1, "the rest": 3}, "shares_of_the_lowest_empty_state_percent": {"In 5p": 39, "As 4s": 11, "As 4p": 10, "Sr 4d": 8, "In 5s": 8, "the rest": 23}}, "ground_state": {"method": "r²SCAN+rVV10", "program": "our DFT code", "energy_above_hull_meV_per_atom": 97, "magnetic_order": "none"}, "notes_on_the_results": {"notes": ["Part of In 5p lies far down, among the s bands, which pull its lower mark down to −10.0 eV, and can pull its centre too, which comes out at −3.19 eV, so neither is given as a value.", "The remaining notes are on the crystal's structure and ground state.", "Another structure of this formula, one from Alexandria in space group Pnma, lies 83 meV per atom below the crystal.", "At its size, the gap in r²SCAN+rVV10 is typically 20 to 40% too narrow, by our tests, and can be under half the real one."]}, "run_times": {"this_property": ["Our DFT code, r²SCAN+rVV10 single point with density of states, 2 runs (3 atoms, 384 k-points, 2,250-point k-mesh for the density of states): 41 s each on 4 vCPUs (Intel Xeon).", "Of these, the runs added for the analysis of the shells (methods run: r²SCAN+rVV10) used 2.7 vCPU-minutes.", "Of these, the runs added for the analysis of the band edges (methods run: r²SCAN+rVV10) used 2.7 vCPU-minutes.", "A calculation may also rest on runs that weren't added for it."]}}